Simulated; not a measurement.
{"formula": "Cu2CdGeSe4", "space_group": "I-42m", "property": "quasiparticle band gap", "method": {"name": "G₀W₀ from HSE06 with the DFT code's correction for the incomplete basis, without phonons or spin–orbit coupling, but for the values that name the coupling", "program": "The DFT code, with the basis correction from", "known_error": "In our tests on 40 compounds of Cu, G₀W₀ from HSE06 with the basis correction and the self-energy's diagonal alone missed 27 measured band gaps by 0.2 eV on average (by 5% in the median) and by 0.9 at worst, and was too wide in 20 and too narrow in 7. It lay from 0.15 eV above to 0.96 eV above the 13 measured optical gaps, which excitons can lower, and differed from them by 14% in the median. Spin–orbit coupling was included in 1 of those tests."}, "notes": ["For the gap with spin–orbit coupling, each band edge is moved as the coupling moves it in r²SCAN."], "caution": "The crystal's structure or ground state is in some doubt; see the notes after the results.", "values": {"band_gap_eV": 1.12, "gap_type": "direct", "valence_top_at": "Γ", "conduction_bottom_at": "Γ", "least_direct_gap_eV": 1.12, "numerical_error_eV": 0.25, "quasiparticle_weight_at_valence_top": 0.74, "quasiparticle_weight_at_conduction_bottom": 0.78, "gap_between_the_same_states_in_HSE06_eV": 0.85, "gap_between_the_same_states_with_bare_exchange_eV": 7.3, "band_gap_with_spin_orbit_eV": 1.07, "least_direct_gap_with_spin_orbit_eV": 1.07}, "measured": ["Measured: band gap 1.2 eV (α, stannite type).", "Measured: band gap 1.2 eV (tetragonal stannite, single crystal, 300 K, optical absorption).", "Measured: band gap 1.29 eV (300 K).", "Measured: band gap 1.29 eV (α, stannite type)."], "structure": {"cell": {"a": 5.774, "c": 11.083}, "sites": [["Cu", "4d", 0, 0.5, 0.25], ["Cd", "2a", 0, 0, 0], ["Ge", "2b", 0, 0, 0.5], ["Se", "8i", 0.2306, 0.2306, 0.3647]], "relaxed_in": "r²SCAN", "starting_structure": "a calculated one from the Materials Project"}, "ground_state": {"method": "r²SCAN", "program": "dft", "energy_above_hull_meV_per_atom": 3, "band_gap_eV": 0.16, "magnetic_order": "none"}, "notes_on_the_results": {"notes": ["On 64 k-points, with the screening and the empty bands cut off at 100 eV, G₀W₀'s gap is an unconverged 0.77 eV between the final edge states. Extrapolating the mesh, from 32 and 64 points, changes that by +0.05 eV. The DFT code's own correction for the incomplete basis, taken from two further runs on that finer mesh, one without it and one with it and with the program's own choice of bands and screening cutoff, changes it by +0.30 eV. The numerical error is about ±0.25 eV, mostly from the basis. The basis's share of that error isn't measured for this crystal, but is taken as 40% of the correction, and at least 0.25 eV.", "The compact d levels of Cu converge very slowly with the basis in GW, so where they form a band edge, the gap rests on the DFT code's correction for that basis, and may be off by a few tenths of an eV.", "With the coupling, r²SCAN's least direct gap is 0.11 eV. Its bands are taken not to be inverted, since the states on the gap's two sides don't exchange their weights on the elements.", "As is usual, this G₀W₀ takes only the self-energy's diagonal, and linearises the quasiparticle equation. The weights Z are from the runs without the basis correction.", "The DFT code gives the quasiparticle levels and their correction for the basis, and our own scripts extrapolate them in k-points and interpolate them onto a denser mesh of k-points.", "The remaining notes are on the crystal's structure and ground state.", "Learned potentials relaxed some other structures of this formula and put them higher, and DFT didn't calculate them, so one may still be lower."]}, "run_times": {"this_property": ["HSE06 ground state for G₀W₀, with its SCF unconverged (8 atoms, 32 k-points): 78 s on 4 vCPUs (Intel Xeon).", "HSE06 ground state for G₀W₀, with its SCF unconverged (8 atoms, 4×4×4 k-mesh): 15 s on 16 vCPUs (AMD EPYC).", "G₀W₀@HSE06 quasiparticle energies with their ground state (8 atoms, 32 k-points, 487 bands, 100 eV screening cutoff): 37 min on 4 vCPUs (AMD EPYC).", "G₀W₀@HSE06 quasiparticle energies with their ground state (8 atoms, 4×4×4 k-mesh, 487 bands, 100 eV screening cutoff): 6.5 min on 16 vCPUs (AMD EPYC).", "r²SCAN single point with band energies, 3 runs (8 atoms): from 7 s (75 k-points, bands at 8 k-points) to 20 s (147 k-points, bands at 2 k-points) on 4 vCPUs, summing to 35 s.", "G₀W₀@HSE06 quasiparticle energies without the basis correction, with their ground state (8 atoms, 4×4×4 k-mesh, 487 bands, 100 eV screening cutoff): 15 min on 4 vCPUs (Intel Xeon).", "G₀W₀@HSE06 quasiparticle energies with the basis correction, with their ground state (8 atoms, 4×4×4 k-mesh, 324 bands, 100 eV screening cutoff): 15 min on 4 vCPUs (Intel Xeon).", "r²SCAN+SOC single point with band energies (8 atoms, 75 k-points, with a search for the band edges over many further k-points): 43 s on 16 vCPUs (AMD EPYC).", "r²SCAN+SOC single point with band energies (8 atoms, 75 k-points, bands at 8 k-points): 1.8 min on 4 vCPUs (Intel Xeon).", "Together these used 6.7 vCPU-hours."]}}